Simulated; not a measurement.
{"formula": "Tl2GaPuBr6", "space_group": "P2_1/c", "property": "magnetic ordering temperature, exchange couplings and magnons", "method": {"name": "r²SCAN+U (U = 1 eV on Pu) fit to collinear orders' energies, with a classical Monte Carlo", "program": "The DFT code and UppASD 6.0.2", "known_error": "Our tests had too few crystals with such spins to give its error."}, "notes": ["These values belong to the calculated collinear order, which may well not be the real one, and another order would have others.", "The couplings are from the energies of collinear orders, with the relaxed crystal held. 13 runs were made, in cells of up to 40 atoms. The k-meshes have 8 to 18 points.", "The Curie–Weiss temperature is much rougher than an ordering temperature, and can have the wrong sign where couplings compete.", "With the same couplings, quantum spins S would have mean-field and Curie–Weiss temperatures (S + 1)/S times as large as these classical ones.", "With a U the couplings and magnons may still be too strong. Classical spins order too low, which can hide that in the temperature.", "The remaining notes are on the crystal's structure and ground state.", "r²SCAN+U can choose the wrong magnetic order, or give one to a crystal that really has none."], "caution": "Some of these results are doubtful; see the notes after them.", "structure": {"cell": {"a": 7.566, "b": 8.428, "c": 13.095, "beta": 121.98}, "sites": [["Tl", "4e", 0.2012, 0.0942, 0.7416], ["Ga", "2a", 0, 0, 0], ["Pu", "2d", 0.5, 0, 0.5], ["Br", "4e", 0.134, 0.1744, 0.4491], ["Br", "4e", 0.2713, 0.7032, 0.4358], ["Br", "4e", 0.3888, 0.0414, 0.255]], "relaxed_in": "r²SCAN+U (U = 1 eV on Pu)", "starting_structure": "a calculated one from the Alexandria database"}, "values": {"curie_temperature_K": null}, "ground_state": {"method": "r²SCAN+U", "program": "dft", "energy_above_hull_meV_per_atom": 59, "magnetic_order": "ferromagnetic", "kind_of_order_is_decided_in_this_method": false}, "notes_on_the_results": {"notes": ["The fit is too poor for any of the figures below to be given as a value. Such a misfit comes from couplings of more than two spins, from orbitals that are filled differently in different orders, or from longer couplings than could be fitted.", "They are fitted to E = −Σ J e·e over pairs of unit vectors, so a positive J favours parallel spins. There are 4 couplings, out to 8.4 Å, which take in those of longer bonds. Of the couplings, 2 are too small to tell from none, and taken as none. The fit misses the energies by 0.01 meV per spin, where those energies span 0.08 meV per spin. The spins are Pu 5.0 μB, by the orders' net moments. Spin–orbit coupling is left out, and the functional describes the f moments of Pu badly, so what follows may be far from the truth.", "The chief couplings in meV, each with the first atom's number of such neighbours: Pu–Pu +0.01 (4 at 7.79 Å), −0.02 (2 at 8.43 Å).", "All of one atom's couplings add up to: Pu +0.01 meV.", "Cooled in UppASD, the model ends in a spiral or canted state, 0.02 meV per spin below this order. That gain is 83.9% of the cooled state's energy. In that state the Pu–Pu pairs at 7.79 Å that are parallel in this order have a mean cosine of +0.31, and the Pu–Pu pairs at 8.43 Å that are parallel in this order have a mean cosine of −0.81. The gain is under twice what the fit misses its own energies by, so it doesn't show which state is really lower.", "In a classical Monte Carlo (UppASD) the cooled state orders at 0.04 K, against 0.16 K in mean field. That state isn't the collinear order that was calculated. In one direction its order has next to no stiffness, since its layers or chains are hardly coupled or since couplings cancel, and a lone layer or chain of such spins never quite orders. So the Monte Carlo's figure is only an estimate: the temperature at which the order spreads across the finite sample that was simulated, or across one of its layers. Whether and where the real crystal orders would depend on its anisotropy and on quantum fluctuations, which are left out. The Curie–Weiss temperature is +0.03 K for these classical spins.", "The remaining notes are on the crystal's structure and ground state.", "The ground state's moments on plutonium are the spins alone, without the orbital moments that spin–orbit coupling brings. The real moments on plutonium, and their order, may be quite different, or they may vanish.", "The magnetic order is undecided, since the lowest states are too close to rank with confidence. The spins lie 7.6 Å or more apart and hardly couple, so they would be paramagnetic at all but the lowest temperatures."]}, "run_times": {"this_property": ["r²SCAN+U single point, 13 runs (spin-polarised): from 20 s (20 atoms, 18 k-points) to 2.8 min (40 atoms, 8 k-points) on 16 vCPUs, summing to 17 min.", "UppASD, classical Heisenberg Monte Carlo temperature scan with the model's ground state (2 spins and 6 couplings per cell, supercells of some thousands of spins): 96 s on 16 vCPUs (AMD EPYC).", "Together these used 4.9 vCPU-hours."]}}